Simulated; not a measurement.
{"formula": "CaC2O4", "space_group": "Pmna", "property": "dielectric response", "method": {"name": "r²SCAN perturbation theory, at 0 K", "program": "dft", "known_error": "In our tests against measurements, in r²SCAN, electronic permittivities of main-group and closed-shell compounds were typically 4% too high (65 crystals), and static ones under 20 were 4% off (85, mostly measured at room temperature)."}, "notes": ["The indices and the reflectance, at normal incidence, hold well below the gap and above the vibrations, and the polarisability is by Clausius and Mossotti's relation. A single permittivity is a mean over directions, and the single index and the reflectance follow from the mean electronic permittivity. The principal indices are listed lowest first, and the birefringence is their spread.", "Tensors have x along a and y in the plane of a and b, and a Born tensor is that of the atom at its site's listed position, with a row for each direction of the field. An element's sites are numbered in the structure's order.", "The listed frequencies are harmonic, at Γ and transverse, with each degenerate set given once. Stability away from Γ wasn't calculated.", "The remaining notes are on the crystal's structure and ground state.", "The gap in r²SCAN is typically 20 to 30% too narrow, by our tests."], "caution": "The crystal's structure or ground state is in some doubt; see the notes after the results.", "structure": {"cell": {"a": 7.375, "b": 6.198, "c": 9.56}, "sites": [["Ca", "4h", 0, 0.0911, 0.1797], ["C", "4e", 0.3943, 0, 0], ["C", "4h", 0, 0.4335, 0.9307], ["O", "4h", 0, 0.2311, 0.9459], ["O", "4h", 0, 0.4667, 0.182], ["O", "8i", 0.1815, 0.0502, 0.3872]], "relaxed_in": "r²SCAN", "starting_structure": "a calculated one from the Materials Project"}, "values": {"static_permittivity": 4.3, "electronic_permittivity": 2.22, "ionic_permittivity": 2.08, "refractive_index": 1.49, "principal_refractive_indices": [1.424, 1.49, 1.555], "birefringence": 0.131, "reflectance_below_the_gap": 0.039, "electronic_polarisability_Å3_per_formula_unit": 7.55, "static_permittivity_tensor": [[4.25, 0, 0], [0, 4.15, 0], [0, 0, 4.5]], "electronic_permittivity_tensor": [[2.03, 0, 0], [0, 2.22, 0], [0, 0, 2.42]], "born_charges_e": [{"site": "Ca", "mean": 2.47, "tensor": [[2.23, 0, 0], [0, 2.51, -0.11], [0, -0.23, 2.66]]}, {"site": "C1", "mean": 1.55, "tensor": [[1.35, 0, 0], [0, 0.54, 0.59], [0, 0.67, 2.77]]}, {"site": "C2", "mean": 1.52, "tensor": [[0.32, 0, 0], [0, 2.71, -0.9], [0, -0.66, 1.54]]}, {"site": "O1", "mean": -1.46, "tensor": [[-0.63, 0, 0], [0, -2.69, 0.01], [0, 0.37, -1.08]]}, {"site": "O2", "mean": -1.27, "tensor": [[-0.5, 0, 0], [0, -1.77, 0.9], [0, 0.46, -1.52]]}, {"site": "O3", "mean": -1.41, "tensor": [[-1.39, -0.11, 0.28], [-0.16, -0.65, 0.36], [0.57, 0.4, -2.18]]}], "infrared_active_frequencies_cm-1": [56, 81, 93, 96, 131, 153, 166, 178, 215, 259, 273, 276, 307, 310, 388, 395, 412, 427, 488, 510, 511, 783, 783, 788, 1342, 1344, 1347, 1631, 1648, 1649, 1721], "permittivity_that_each_adds": [0.02, 0.24, 0.0, 0.0, 0.11, 0.02, 0.01, 0.08, 0.01, 0.33, 0.0, 0.45, 0.08, 0.41, 0.03, 0.0, 0.0, 0.0, 0.03, 0.0, 0.03, 0.01, 0.02, 0.01, 0.02, 0.01, 0.02, 0.07, 0.01, 0.06, 0.0], "other_optical_frequencies_cm-1": [62, 77, 82, 82, 103, 131, 143, 153, 155, 175, 185, 198, 199, 203, 210, 215, 253, 255, 256, 267, 271, 276, 305, 491, 491, 495, 510, 521, 602, 604, 604, 614, 789, 856, 857, 862, 862, 901, 903, 904, 907, 1353, 1457, 1458, 1465, 1467, 1625, 1652, 1655, 1660], "highest_polar_longitudinal_frequency_cm-1": 1735}, "ground_state": {"method": "r²SCAN", "program": "dft", "energy_above_hull_meV_per_atom": 70, "magnetic_order": "none"}, "notes_on_the_results": {"notes": ["Of the 2.08 that the ions add to the mean permittivity, 0.45 comes from the vibration at 276 cm⁻¹ (kinetic energy 60% Ca and 31% O), 0.41 from that at 310 cm⁻¹ (55% Ca and 36% O) and 0.33 from that at 259 cm⁻¹ (49% Ca, 36% O and 15% C). The lowest vibration that adds 0.1 or more is at 81 cm⁻¹ (75% O, 15% C and 10% Ca), and adds 0.24. The polar vibrations' mean frequency, weighted by what each adds and taken over inverse squares, is 179 cm⁻¹. That leaves out those under 81 cm⁻¹, which together add only 0.02.", "The lowest optical vibration's kinetic energy is 45% O, 38% Ca and 17% C, and the highest one's 68% C and 32% O.", "The structure's symmetry forbids piezoelectricity.", "The remaining notes are on the crystal's structure and ground state.", "The crystal's relaxation began in space group P2/m with 28 atoms in the primitive cell, and ended within 0.03 Å of the higher symmetry of space group Pmna.", "Learned potentials relaxed some other structures of this formula and put them higher, and DFT didn't calculate them, so one may still be lower."]}, "run_times": {"this_property": ["r²SCAN DFPT Γ-point phonons, permittivity and Born charges with their ground state (28 atoms, 24 k-points): 17 min on 16 vCPUs (AMD EPYC)."]}}